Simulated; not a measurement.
{"formula": "Na4ZnMnO6", "space_group": "C2", "property": "refractive index and optical absorption", "method": {"name": "r²SCAN+U by independent particles, moved to HSE06's gap, without excitons, local fields, phonons or spin–orbit coupling", "program": "dft", "known_error": "We have no test on magnets, and in our tests on 54 other crystals with direct gaps over 1.2 eV, it missed the refractive index measured below the gap by 3% on average."}, "notes": ["In a magnet one shift for all transitions is crude, and those within an ion's own shell, which colour many such crystals, are missing.", "HSE06 can hold up moments and open a false gap in a compound that is really a metal, as many with one d electron or a mixed valence are.", "The onsets share the error of HSE06's gap. In our tests on 44 magnetic insulators of 3d metals, HSE06 missed the measured gap, mostly an edge of absorption, by 0.7 eV on average, and was usually too wide.", "Coordinates of k are in the reciprocal axes of the conventional cell.", "The remaining notes are on the crystal's structure and ground state.", "In our tests on oxides, the gap in r²SCAN with a U missed measured ones by 0.5 eV on average, and was about as often too wide as too narrow.", "r²SCAN+U can choose the wrong magnetic order, or give one to a crystal that really has none."], "values": {"refractive_index_at_long_wavelengths": 3.29, "electronic_permittivity": 10.8, "refractive_index_at_589_nm": 0.48, "refractive_index_at_589_nm_by_polarisation": {"along b": 0.38, "at 5° from a": 0.38, "nearly perpendicular to the ab plane": 0.92}, "birefringence_at_long_wavelengths": 1.041, "birefringence_at_589_nm": 0.543, "abbe_number": null, "onset_of_direct_absorption_at_1_per_μm_eV": 0.93, "onset_above_band_gap_eV": 0.17, "onset_of_direct_absorption_at_10_per_μm_eV": 0.97, "direct_absorption_at_589_nm_per_μm": 31, "efficiency_of_an_ideal_solar_cell_0.5_μm_thick_by_direct_absorption_percent": 22.7}, "structure": {"cell": {"a": 5.335, "b": 9.202, "c": 5.595, "beta": 109.24}, "sites": [["Na", "2a", 0, 0, 0], ["Na", "2a", 0, 0.3155, 0], ["Na", "2a", 0, 0.665, 0], ["Na", "2b", 0, 0.1588, 0.5], ["Zn", "2b", 0, 0.8241, 0.5], ["Mn", "2b", 0, 0.4928, 0.5], ["O", "4c", 0.1956, 0.6496, 0.707], ["O", "4c", 0.2274, 0.4754, 0.2984], ["O", "4c", 0.2426, 0.3518, 0.7026]], "relaxed_in": "r²SCAN+U (U = 1.7 eV on Mn)", "starting_structure": "a calculated one from the Open Quantum Materials Database"}, "ground_state": {"method": "r²SCAN+U", "program": "dft", "energy_above_hull_meV_per_atom": 77, "magnetic_order": "ferromagnetic"}, "notes_on_the_results": {"notes": ["Every transition is moved up by 0.41 eV, which makes the least direct gap 0.93 eV, as in HSE06. The band gap in HSE06 is 0.76 eV, and without phonons nothing is absorbed between the two.", "The transition across r²SCAN+U's least direct gap, at the zone-boundary point k = (0, 1, 0.5), is weak: its Kane energy 2|p|²/m is 0.13 eV, as a mean over polarisations. No transition at that point up to 3.0 eV higher has a mean Kane energy of 1 eV. But absorption is strong just above that gap, so the transition across the least direct gap doesn't describe the edge.", "The polarisations' onsets lie close together: their spread, from where one reaches 1 per μm to where all do, is 0.01 eV.", "Up to 8 eV, the mean ε₂, smoothed by 0.1 eV, has peaks of 22 at 1.1 eV, 4.4 at 4.1 eV, 4.3 at 4.8 eV and 2.5 at 6.9 eV.", "Light of 589 nm lies above the direct gap, so the index there is the real part of a complex one, which we haven't tested and which can change fast with the wavelength. The mean index doesn't rise from 656 nm to 486, where it is 1.33 and 1.24, so it has no Abbe number.", "Sunlight (AM1.5G) offers 57.0 mA/cm² above the band gap of 0.76 eV, of which a film 500 nm thick on a mirror, with no reflection at its front, absorbs 51.6 by direct transitions. With only the radiative loss of a perfect absorber with that gap, a film's efficiency would be 22.7%."]}, "run_times": {"this_property": ["HSE06 single point with band energies, 2 runs (12 atoms, 63 k-points, bands at 9 k-points, spin-polarised): 58 to 90 s each on 16 vCPUs (Intel Xeon).", "PBEsol+U single point, 6 runs (12 atoms, 3×3×3 k-mesh, spin-polarised): 10 to 28 s each on 4 vCPUs (Intel Xeon), summing to 91 s.", "PBEsol+U search for the lowest filling of the orbitals (12 atoms, 3×3×3 k-mesh, spin-polarised, light settings): 24 s on 4 vCPUs (Intel Xeon).", "r²SCAN+U single point with independent-particle optics (12 atoms, 288 k-points, 89 bands, k·p interpolation between the k-points, spin-polarised): 43 s on 16 vCPUs (Intel Xeon).", "r²SCAN+U single point with independent-particle optics (12 atoms, 288 k-points, 1 k-point for the optics, 21 empty bands, spin-polarised): 24 s on 16 vCPUs (AMD EPYC).", "Together these used 65 vCPU-minutes."]}}